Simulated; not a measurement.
{"material": "amorphous Al₀.₉Si₀.₁O₀.₉₄N₀.₄ on GaN", "family": "amorphous insulators on GaN and silicon carbide", "design": {"channel": "GaN", "host": "Al", "guest": "Si", "share": 0.1, "nitrogen": 0.3}, "what": "one cell of amorphous Al₀.₉Si₀.₁O₀.₉₄N₀.₄", "formula": "Al50N22O52Si5", "method": "Quenched from the melt with the learned potential PET-MAD, which also gave the vibrations, and relaxed with its cell in r²SCAN (our DFT code). The gap with vibrations is from one snapshot, so its difference from the gap at rest is noisy. A gap is at Γ. It passes over one filled level for every 20 anions, and up to as many empty ones that are spread over fewer than ten atoms. Our DFT code is version 0.2.0, and VASP is version 6.6.1, in our patched build r10. PET-MAD gives forces in two ways, as the gradient of its energy and by a quicker direct prediction, which needn't agree with it. This cell was quenched with the gradient, and the glasses in the method's own check against measurements with the direct forces. The optical permittivity is from r²SCAN in VASP.", "check_against_measurements": {"summary": "Barriers for holes were compared with 18 photoemission values from three groups, mostly of simple oxides on GaN. A change of insulator within one group's values was 0.63 eV off, against 1.03 eV for predicting no change, but among the metal oxides alone it was hardly better than predicting no change. Barriers for electrons failed the same check (1.6 eV off, no better than no change), and oxynitrides, the interface's own dipole and the other properties are unchecked.", "properties": {"barrier for holes": {"bar": "missed, with an error in a change of 0.63 eV, where 0.5 was allowed and predicting no change gives 1.03", "least_change_taken_as_resolved": "0.65 eV"}}, "failed": {"barrier for electrons": "an error in a change of 1.63 eV, against a bar of 0.50 and 1.60 for predicting no change"}}, "known_limit": "Against 12 measured cases on GaN and SiC, ten of this method's conduction edges were within about 0.8 eV, as often high as low. MgO's was about 3 eV too low, and that of an oxide of Al and Ti 1.5 eV too high. So a change in the barrier for electrons between insulators was no better than predicting none.", "caveats": ["By our own rule, a cell is partly crystallised if its cations' strongest Bragg peak is over half a perfect crystal's. Glassy ones have 0.15 to 0.4 of it, and some lie between.", "The hybrid's gaps of these glasses can miss those of real films by about 2 eV either way. Silica's is 9.9 eV against a measured 8.9 (Afanas'ev and Stesmans, 2000), and MgO's barriers on GaN are 2.3 eV for holes and 0.1 for electrons, against a measured 1.2 and 2.8 (Supardan and colleagues, 2019)."], "quench_ps": 14.4, "partly_crystallised": false, "density_g_cm3": 2.914, "optical_permittivity_zz": 3.119, "gap_ev": {"r2scan": 3.179, "hse06": 4.06, "dielectric_dependent_pbe0": 5.416, "dielectric_dependent_pbe0_with_vibrations": 5.433}, "cations": {"Al": {"anions_around": 4.18, "median_bond_angstrom": 1.821}, "Si": {"anions_around": 4.0, "median_bond_angstrom": 1.696}}, "largest_force_left_ev_angstrom": 0.042, "structure_from_learned_potential": {"lattice_angstrom": [[11.446, 0.0, 0.0], [0.0, 11.446, 0.0], [0.0, 0.0, 11.446]], "sites_fractional": [["O", 0.9848, 0.4169, 0.57], ["O", 0.1346, 0.6174, 0.6598], ["O", 0.375, 0.8836, 0.4979], ["O", 0.5975, 0.7655, 0.441], ["Al", 0.0275, 0.4077, 0.4186], ["O", 0.3127, 0.1646, 0.4888], ["O", 0.2194, 0.2794, 0.1797], ["Si", 0.088, 0.0053, 0.2681], ["O", 0.4792, 0.3202, 0.4214], ["Al", 0.5126, 0.7105, 0.7156], ["Si", 0.2611, 0.2034, 0.8758], ["Al", 0.3762, 0.6422, 0.3285], ["Al", 0.7278, 0.3408, 0.9253], ["Al", 0.2565, 0.6159, 0.5667], ["Al", 0.1317, 0.4252, 0.9029], ["Al", 0.3167, 0.3971, 0.6922], ["N", 0.2214, 0.8268, 0.7784], ["O", 0.8737, 0.9941, 0.9343], ["Al", 0.7927, 0.4501, 0.3054], ["Al", 0.642, 0.0473, 0.2538], ["O", 0.88, 0.3577, 0.3948], ["O", 0.9635, 0.3022, 0.147], ["O", 0.6503, 0.3721, 0.7954], ["N", 0.0676, 0.071, 0.1212], ["Al", 0.7425, 0.03, 0.4652], ["Al", 0.1665, 0.1894, 0.4605], ["O", 0.338, 0.0238, 0.1084], ["Si", 0.8562, 0.8564, 0.3375], ["O", 0.0999, 0.6764, 0.1903], ["O", 0.8348, 0.7853, 0.7718], ["N", 0.3013, 0.247, 0.7448], ["Al", 0.7941, 0.7284, 0.6316], ["O", 0.4753, 0.4025, 0.6509], ["O", 0.7402, 0.1888, 0.9293], ["Al", 0.5686, 0.3173, 0.1701], ["Al", 0.9884, 0.5393, 0.6871], ["O", 0.8784, 0.0348, 0.535], ["N", 0.0687, 0.4886, 0.0392], ["N", 0.7597, 0.5458, 0.4365], ["O", 0.0496, 0.4164, 0.7764], ["Al", 0.2028, 0.5502, 0.1026], ["Al", 0.6211, 0.6244, 0.4779], ["O", 0.5064, 0.9685, 0.2956], ["O", 0.1573, 0.3308, 0.3867], ["N", 0.932, 0.7458, 0.0339], ["O", 0.9147, 0.6406, 0.5958], ["Al", 0.8955, 0.6469, 0.4379], ["O", 0.5223, 0.1523, 0.6715], ["Al", 0.7097, 0.526, 0.0645], ["N", 0.216, 0.6637, 0.9585], ["N", 0.2591, 0.5284, 0.2588], ["O", 0.4817, 0.565, 0.4243], ["Al", 0.772, 0.8939, 0.859], ["O", 0.4101, 0.8449, 0.9804], ["Al", 0.6712, 0.0973, 0.0302], ["O", 0.2111, 0.0636, 0.8879], ["O", 0.8501, 0.7216, 0.2872], ["Al", 0.6059, 0.6844, 0.9619], ["O", 0.6781, 0.1419, 0.3786], ["N", 0.9581, 0.9261, 0.2553], ["Al", 0.0192, 0.3078, 0.6792], ["Al", 0.2773, 0.8114, 0.9283], ["Si", 0.1493, 0.6145, 0.3248], ["O", 0.4817, 0.6378, 0.8603], ["N", 0.8682, 0.8119, 0.4852], ["O", 0.3264, 0.4768, 0.0318], ["Al", 0.4521, 0.1068, 0.053], ["Al", 0.5227, 0.8991, 0.8981], ["O", 0.0809, 0.1066, 0.3642], ["N", 0.5737, 0.1568, 0.1442], ["Al", 0.3487, 0.5706, 0.912], ["Al", 0.9717, 0.1055, 0.6314], ["O", 0.018, 0.9739, 0.7013], ["O", 0.8677, 0.388, 0.9568], ["N", 0.0211, 0.5622, 0.372], ["Al", 0.8713, 0.6796, 0.8977], ["Al", 0.5853, 0.299, 0.6731], ["O", 0.761, 0.0265, 0.1315], ["Al", 0.2821, 0.366, 0.2935], ["Al", 0.7037, 0.5232, 0.7614], ["Al", 0.0911, 0.2326, 0.1077], ["N", 0.2396, 0.6899, 0.419], ["O", 0.616, 0.9791, 0.5355], ["O", 0.2695, 0.4801, 0.8165], ["N", 0.4993, 0.8788, 0.7358], ["Al", 0.3502, 0.8621, 0.6588], ["O", 0.6652, 0.3627, 0.2833], ["O", 0.1646, 0.8733, 0.0173], ["Al", 0.3172, 0.3267, 0.0681], ["Al", 0.9816, 0.8994, 0.5577], ["O", 0.2975, 0.0115, 0.6759], ["Al", 0.3548, 0.1469, 0.631], ["Al", 0.6243, 0.2824, 0.412], ["O", 0.7275, 0.0144, 0.7612], ["N", 0.8451, 0.5117, 0.1592], ["O", 0.3784, 0.2158, 0.9732], ["Al", 0.5194, 0.891, 0.4349], ["N", 0.2155, 0.9285, 0.2838], ["Al", 0.8156, 0.4229, 0.5388], ["N", 0.0877, 0.1972, 0.5969], ["O", 0.3745, 0.6979, 0.6422], ["N", 0.7349, 0.5858, 0.9087], ["O", 0.5965, 0.6186, 0.0976], ["O", 0.8271, 0.4674, 0.6915], ["O", 0.547, 0.0447, 0.9472], ["N", 0.2841, 0.4624, 0.5502], ["O", 0.4184, 0.3449, 0.1904], ["Al", 0.9118, 0.9819, 0.1028], ["Al", 0.4309, 0.4371, 0.5024], ["Al", 0.3658, 0.9138, 0.2266], ["O", 0.3993, 0.7665, 0.2485], ["Al", 0.1684, 0.975, 0.7511], ["N", 0.6569, 0.8299, 0.9374], ["N", 0.6484, 0.6424, 0.6525], ["O", 0.9067, 0.1986, 0.7394], ["O", 0.9966, 0.6322, 0.8222], ["O", 0.6435, 0.383, 0.0483], ["N", 0.1692, 0.2806, 0.962], ["O", 0.1236, 0.8851, 0.5213], ["O", 0.6891, 0.3178, 0.5525], ["Al", 0.0904, 0.7439, 0.0456], ["Al", 0.8304, 0.1096, 0.836], ["O", 0.7383, 0.9397, 0.3374], ["Si", 0.9407, 0.4212, 0.0743], ["Al", 0.1949, 0.0169, 0.0434], ["Al", 0.2346, 0.8546, 0.4242], ["Al", 0.5871, 0.0071, 0.6835], ["Al", 0.1395, 0.6877, 0.7941], ["Al", 0.9238, 0.6563, 0.1696]]}, "structure_after_r2scan": {"lattice_angstrom": [[10.971, -0.192, -0.186], [-0.192, 11.9, 0.167], [-0.186, 0.167, 11.487]], "sites_fractional": [["O", 0.9839, 0.4256, 0.5727], ["O", 0.1358, 0.6187, 0.6673], ["O", 0.3767, 0.8859, 0.501], ["O", 0.5917, 0.7644, 0.4349], ["Al", 0.0358, 0.4097, 0.4265], ["O", 0.3172, 0.1714, 0.4982], ["O", 0.2229, 0.2799, 0.183], ["Si", 0.0931, 0.0041, 0.2715], ["O", 0.4468, 0.3393, 0.4002], ["Al", 0.5144, 0.7183, 0.717], ["Si", 0.2529, 0.2029, 0.8787], ["Al", 0.3816, 0.6479, 0.329], ["Al", 0.7302, 0.3342, 0.9207], ["Al", 0.2547, 0.6184, 0.5696], ["Al", 0.1289, 0.4197, 0.9068], ["Al", 0.3101, 0.3946, 0.6964], ["N", 0.2183, 0.8286, 0.7838], ["O", 0.8834, 0.996, 0.9413], ["Al", 0.789, 0.4529, 0.3061], ["Al", 0.6392, 0.0505, 0.2515], ["O", 0.8779, 0.3633, 0.3978], ["O", 0.9577, 0.2979, 0.1442], ["O", 0.6471, 0.3689, 0.7929], ["N", 0.0691, 0.0705, 0.1238], ["Al", 0.7389, 0.0379, 0.4618], ["Al", 0.1687, 0.1988, 0.454], ["O", 0.338, 0.0178, 0.1053], ["Si", 0.8519, 0.8567, 0.3414], ["O", 0.0987, 0.6715, 0.1917], ["O", 0.8448, 0.7902, 0.7707], ["N", 0.2909, 0.2452, 0.7466], ["Al", 0.801, 0.7328, 0.6313], ["O", 0.4693, 0.388, 0.6427], ["O", 0.7512, 0.1885, 0.9282], ["Al", 0.5763, 0.311, 0.1583], ["Al", 0.9854, 0.5367, 0.689], ["O", 0.8818, 0.0351, 0.53], ["N", 0.0766, 0.4809, 0.0425], ["N", 0.7548, 0.5465, 0.4329], ["O", 0.0443, 0.4125, 0.7777], ["Al", 0.2128, 0.5465, 0.1055], ["Al", 0.621, 0.6291, 0.4794], ["O", 0.5049, 0.9661, 0.2944], ["O", 0.1655, 0.3368, 0.3823], ["N", 0.9292, 0.7334, 0.0318], ["O", 0.9145, 0.6409, 0.5969], ["Al", 0.8972, 0.6467, 0.4394], ["O", 0.5268, 0.1494, 0.6752], ["Al", 0.7108, 0.5183, 0.052], ["N", 0.2203, 0.6634, 0.9611], ["N", 0.2675, 0.5299, 0.2624], ["O", 0.4784, 0.5659, 0.4304], ["Al", 0.7861, 0.8921, 0.8609], ["O", 0.4186, 0.8461, 0.9886], ["Al", 0.6757, 0.1009, 0.0289], ["O", 0.203, 0.0645, 0.8911], ["O", 0.8497, 0.7258, 0.2901], ["Al", 0.6107, 0.6846, 0.9621], ["O", 0.6621, 0.1449, 0.3787], ["N", 0.9558, 0.9273, 0.2581], ["Al", 0.0184, 0.3119, 0.6747], ["Al", 0.2813, 0.8089, 0.9337], ["Si", 0.1523, 0.6104, 0.3234], ["O", 0.4792, 0.6449, 0.8598], ["N", 0.8679, 0.8123, 0.4878], ["O", 0.3294, 0.4745, 0.0323], ["Al", 0.4505, 0.104, 0.0471], ["Al", 0.5313, 0.8984, 0.9019], ["O", 0.0918, 0.1034, 0.3622], ["N", 0.5772, 0.1574, 0.1386], ["Al", 0.3485, 0.5691, 0.9131], ["Al", 0.9744, 0.1119, 0.627], ["O", 0.024, 0.984, 0.6958], ["O", 0.8667, 0.398, 0.9579], ["N", 0.0206, 0.5604, 0.3756], ["Al", 0.8699, 0.6767, 0.8949], ["Al", 0.5854, 0.2946, 0.6714], ["O", 0.7607, 0.0295, 0.1343], ["Al", 0.3051, 0.3647, 0.2923], ["Al", 0.6979, 0.5238, 0.7567], ["Al", 0.0891, 0.2293, 0.1123], ["N", 0.2427, 0.6896, 0.4177], ["O", 0.617, 0.9777, 0.5381], ["O", 0.2727, 0.4721, 0.8216], ["N", 0.5025, 0.8791, 0.7392], ["Al", 0.3454, 0.865, 0.6593], ["O", 0.6602, 0.3583, 0.2819], ["O", 0.1643, 0.8676, 0.019], ["Al", 0.316, 0.3253, 0.0649], ["Al", 0.9841, 0.9078, 0.5571], ["O", 0.3007, 0.0119, 0.6826], ["Al", 0.3525, 0.1481, 0.6412], ["Al", 0.6005, 0.2824, 0.4044], ["O", 0.7346, 0.012, 0.765], ["N", 0.8466, 0.5084, 0.16], ["O", 0.3774, 0.2151, 0.9737], ["Al", 0.5222, 0.8902, 0.4357], ["N", 0.2171, 0.9239, 0.285], ["Al", 0.8107, 0.425, 0.5339], ["N", 0.0752, 0.2162, 0.5776], ["O", 0.3695, 0.7076, 0.644], ["N", 0.7295, 0.586, 0.9006], ["O", 0.6022, 0.6092, 0.0925], ["O", 0.8177, 0.467, 0.685], ["O", 0.5487, 0.0418, 0.9471], ["N", 0.2721, 0.4696, 0.5604], ["O", 0.4281, 0.3441, 0.1787], ["Al", 0.9127, 0.9903, 0.1098], ["Al", 0.4166, 0.4418, 0.5026], ["Al", 0.3663, 0.9079, 0.2212], ["O", 0.3971, 0.7656, 0.2402], ["Al", 0.172, 0.9731, 0.7617], ["N", 0.6676, 0.826, 0.939], ["N", 0.6473, 0.6474, 0.6506], ["O", 0.9131, 0.1944, 0.7397], ["O", 0.9926, 0.6237, 0.823], ["O", 0.6439, 0.378, 0.0372], ["N", 0.163, 0.2766, 0.9635], ["O", 0.1286, 0.8768, 0.5268], ["O", 0.6751, 0.3184, 0.5428], ["Al", 0.0923, 0.7369, 0.0478], ["Al", 0.8381, 0.1075, 0.8396], ["O", 0.7367, 0.9467, 0.3414], ["Si", 0.9427, 0.4206, 0.0801], ["Al", 0.1885, 0.0091, 0.0429], ["Al", 0.2343, 0.8481, 0.4243], ["Al", 0.5885, 0.0063, 0.6839], ["Al", 0.1372, 0.6893, 0.7961], ["Al", 0.9162, 0.6568, 0.1725]]}, "run_times": ["r²SCAN and HSE06 on the channel's crystal in our DFT code (4 atoms): 11 s on 16 vCPUs (Intel Xeon).", "melt and quench of the insulator on the channel with PET-MAD, 10 runs (312 atoms): 1,296 to 5,108 s each on 16 vCPUs (AMD EPYC, Intel Xeon).", "r²SCAN relaxation of the stack in our DFT code, 10 runs (402 atoms): 342 to 895 s each on 16 vCPUs (AMD EPYC, Intel Xeon).", "melt, quench and vibrations of the glass with PET-MAD, on its energy's gradient, 6 runs (129 atoms): 3,103 to 5,280 s each on 4 vCPUs (AMD EPYC, Intel Xeon).", "r²SCAN relaxation of the glass in our DFT code, 6 runs (129 atoms): 105 to 243 s each on 16 vCPUs (AMD EPYC).", "levels of the glass in our DFT code, once with HSE06 and twice with dielectric-dependent PBE0, 6 runs (129 atoms): 120 to 178 s each on 16 vCPUs (AMD EPYC)."]}